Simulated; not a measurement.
{"material": "amorphous SiO₂/largely crystalline HfO₂ with an oxide layer of Ta, at 3.6×10¹⁴ cations/cm²", "family": "thinner and thicker dipole layers between amorphous silica and largely crystalline hafnia", "design": {"dopant": "Ta", "codopant": null, "share": 50, "cations": 4}, "added_cations_1e14_per_cm2": {"Ta": 3.63}, "method": "Learned potentials made this structure. NEP89 quenched the two films, and PET-MAD relaxed them, and then, with every mass set to 25 u, melted the middle of the stack at 5000 K, held it at 3200 K for 4.5 ps, cooled it to 1400 K in 9 ps and then to 100 K, and relaxed it. r²SCAN at 500 eV (PAW, Γ point, dipole correction) then relaxed it for up to 12 steps, towards 0.12 eV/Å. Atoms tagged 0 stayed where the potentials put them, and those tagged 2 moved as one body. The undoped stacks' and crystalline oxides' values were calculated beforehand in the DFT code, with the same PAW files. A threshold shift is the vacuum step of a blank, which is the same stack with a layer of HfO₂, less this stack's. The blank's layer has as many cations as this one. What HSE06 adds to the blank is taken from a blank with eight. No cell was tested for whether bonds still join the silica to the hafnia.", "check_against_measurements": "At this dose the method failed its check. With La, Al and Y, mean shifts from the blank were 0.165 V off, where predicting no shift gives 0.166, though the three came out in the measured order. From the stack with no layer, which wasn't the check's zero, they were 0.05 V off. The measured values were interpolated or scaled from other doses, and the other elements and quantities are unchecked at this one. Measured with Ta alone, in other stacks: about +0.1 V from a cap of unknown dose (Sato et al., VLSI Symposium 2008).", "limits": "There is no silicon channel, gate metal or fixed charge, and the layer was put at the interface by hand. The potentials have no explicit long-range electrostatics. PET-MAD's energies favour large dipoles more than r²SCAN's do, so it probably exaggerates differences between layers. The slab's free faces can set its gap. The melt's height is fixed by an assumed volume for each oxide, which the added thickness mostly repeats.", "note": "This is one small glass. Its step scatters from glass to glass by 0.6 to 1.2 V, depending on the layer, so only the mean of many is a prediction. A state's shares are as the DFT code divides it among the atoms, and another division would give other shares.", "zero_of_the_shifts": "The blank only adds HfO₂ to HfO₂, which should shift nothing, yet its vacuum step lies 0.21 ± 0.05 V from that of the stack with no layer, for an unknown cause. So the zero of these shifts is unsure by about that much, and those from the blank were mostly more negative than the measured ones.", "threshold_shift_of_all_cells_V": {"mean": -0.264, "standard_error": 0.068, "cells": 128, "mean_from_the_stack_with_no_layer": -0.051}, "r2SCAN": {"vacuum_step_hafnia_less_silica_eV": -1.201, "slab_gap_eV": 3.877, "highest_filled_state_shares": {"Si": 0.0, "O": 0.95, "Hf": 0.05, "Ta": 0.0}, "lowest_empty_state_shares": {"Si": 0.01, "O": 0.36, "Hf": 0.06, "Ta": 0.57}, "threshold_shift_V": -0.155, "largest_force_left_eV_per_angstrom": 0.07, "dopants": {"Ta": {"effective_coordination_number": 5.35, "oxygen_bond_angstrom": 1.951, "share_of_its_oxygens_on_Si": 0.38, "share_of_its_oxygens_on_Hf": 0.57}}, "Si_O_Si_bridges": 43, "oxygens_on_one_Si": 10, "O_O_bonds": 0}, "structure_from_the_learned_potentials": {"cell_angstrom": [10.5, 10.5, 28.0], "elements": "Si Si O O O O Si Si O Si Si Si O O Si O O O O O Si Si Si O Si Si O O Si Si O Si O O O O O Si Si O O O O O O O O O O O Si O Si O O O Si O O O Si O O O O O O O O Si Si O O O O O O O O Hf Hf O Hf Hf O O Hf O O Hf Hf O O O Hf O O O O O O O Hf O O Hf Hf Hf Hf O O Hf Hf O O O Hf Hf O O O O O O Hf O O Hf Hf O O O O Hf O O Hf O O O Hf O Hf O Ta O O O O O O O Ta O Ta O Ta O", "tags": "01010001011101111101010101100000111011110001101110110101101000011001101012222211222222211221121212121111111222211221222111212212121221111122111111111111111111", "positions_angstrom": [[0.085, 1.847, 6.221], [1.118, 8.218, 9.308], [5.733, 1.923, 8.883], [1.433, 2.814, 11.3], [9.48, 2.924, 5.59], [9.494, 8.159, 6.161], [8.336, 3.964, 6.216], [3.509, 8.875, 11.023], [6.788, 7.422, 5.931], [2.957, 3.408, 11.25], [6.9, 1.93, 10.047], [3.818, 0.972, 12.88], [6.843, 3.628, 5.642], [3.974, 7.784, 12.17], [5.515, 7.32, 12.418], [2.843, 4.987, 11.722], [5.875, 5.95, 11.607], [8.256, 0.368, 14.57], [8.656, 5.58, 6.112], [5.808, 7.002, 14.013], [0.212, 9.227, 6.512], [10.481, 3.551, 11.396], [4.4, 2.756, 8.488], [9.437, 2.786, 12.4], [8.275, 7.118, 6.593], [8.685, 7.31, 9.711], [1.914, 8.893, 10.588], [4.267, 8.167, 5.149], [3.259, 9.254, 5.9], [3.869, 7.798, 8.268], [1.657, 8.867, 5.788], [5.261, 3.991, 5.903], [8.82, 9.798, 12.343], [8.148, 5.964, 10.467], [1.516, 6.9, 13.442], [4.216, 2.88, 5.278], [3.79, 10.346, 11.672], [7.504, 9.627, 11.395], [7.186, 4.987, 11.369], [3.596, 3.347, 9.756], [1.594, 2.156, 5.672], [10.28, 0.24, 6.025], [2.362, 7.375, 8.696], [4.434, 8.356, 9.727], [2.639, 9.362, 15.502], [8.092, 7.309, 8.213], [8.336, 1.636, 9.347], [3.877, 2.452, 12.185], [6.815, 0.584, 11.019], [3.715, 9.208, 7.47], [8.411, 3.38, 13.571], [8.456, 8.257, 14.463], [5.203, 6.975, 5.828], [7.841, 4.737, 12.839], [8.313, 3.641, 7.797], [7.052, 2.566, 14.037], [9.103, 9.664, 13.928], [0.012, 2.103, 7.822], [10.322, 7.352, 9.79], [4.516, 6.73, 7.268], [3.172, 1.799, 5.949], [5.078, 5.465, 5.203], [3.427, 1.845, 7.56], [0.223, 5.103, 11.854], [9.911, 3.625, 9.891], [3.462, 0.288, 5.392], [4.916, 3.97, 7.515], [5.42, 7.573, 16.835], [8.073, 8.737, 10.182], [9.313, 2.744, 8.69], [1.579, 5.485, 12.672], [0.502, 9.185, 8.13], [8.161, 2.477, 19.247], [4.3, 4.287, 21.038], [1.824, 2.532, 22.796], [4.632, 6.037, 22.849], [9.882, 2.529, 22.85], [1.824, 6.034, 22.796], [7.762, 1.543, 16.787], [9.498, 5.976, 17.502], [3.19, 9.534, 21.323], [7.072, 9.535, 22.794], [5.778, 7.783, 22.424], [0.526, 4.279, 22.425], [4.3, 0.785, 21.039], [1.772, 7.784, 20.837], [0.525, 7.78, 22.424], [2.997, 9.623, 19.093], [7.947, 7.294, 16.917], [0.528, 0.78, 22.425], [8.44, 9.532, 21.322], [1.029, 2.37, 15.529], [5.726, 6.106, 18.954], [9.552, 0.781, 21.038], [4.204, 2.548, 17.54], [7.023, 7.78, 20.837], [0.167, 9.83, 14.371], [1.824, 9.532, 22.796], [0.454, 9.425, 18.891], [7.074, 6.035, 22.797], [9.225, 3.497, 14.937], [5.673, 9.571, 18.515], [6.882, 4.185, 18.724], [2.874, 2.458, 19.189], [5.686, 2.396, 18.913], [1.475, 7.781, 18.76], [1.43, 4.2, 18.825], [3.189, 6.036, 21.323], [5.775, 0.783, 22.425], [4.632, 9.533, 22.849], [7.07, 2.532, 22.794], [4.049, 9.584, 17.342], [1.878, 7.483, 15.349], [9.883, 6.03, 22.847], [1.772, 4.283, 20.839], [2.998, 5.868, 15.628], [8.439, 2.53, 21.324], [8.44, 6.031, 21.322], [4.63, 2.536, 22.851], [8.07, 9.54, 19.168], [2.969, 7.768, 17.346], [0.433, 7.329, 16.7], [9.55, 4.279, 21.039], [8.413, 4.268, 17.371], [3.19, 2.535, 21.322], [7.022, 0.782, 20.838], [0.323, 2.526, 18.558], [5.775, 4.284, 22.426], [9.65, 2.613, 16.707], [7.02, 4.284, 20.84], [8.248, 6.129, 19.175], [1.772, 0.785, 20.838], [9.551, 7.782, 21.035], [6.878, 7.83, 18.714], [5.397, 4.27, 17.262], [2.939, 6.025, 19.214], [7.036, 0.822, 18.658], [2.891, 4.23, 17.473], [4.301, 7.785, 21.036], [9.882, 9.53, 22.849], [1.333, 0.689, 18.699], [0.365, 6.015, 18.994], [4.21, 5.972, 17.603], [6.275, 9.562, 15.453], [6.564, 1.064, 15.112], [0.113, 0.602, 16.83], [3.666, 2.958, 15.495], [1.623, 4.357, 13.839], [2.71, 0.782, 17.113], [6.412, 8.654, 12.118], [6.879, 3.472, 10.726], [0.45, 4.494, 16.849], [2.16, 3.977, 15.565], [5.122, 0.776, 13.843], [1.433, 0.43, 15.358], [2.47, 0.894, 13.801], [6.809, 7.847, 15.384], [5.265, 0.964, 16.7]]}, "structure_after_r2SCAN": {"cell_angstrom": [10.5, 10.5, 28.0], "elements": "Si Si O O O O Si Si O Si Si Si O O Si O O O O O Si Si Si O Si Si O O Si Si O Si O O O O O Si Si O O O O O O O O O O O Si O Si O O O Si O O O Si O O O O O O O O Si Si O O O O O O O O Hf Hf O Hf Hf O O Hf O O Hf Hf O O O Hf O O O O O O O Hf O O Hf Hf Hf Hf O O Hf Hf O O O Hf Hf O O O O O O Hf O O Hf Hf O O O O Hf O O Hf O O O Hf O Hf O Ta O O O O O O O Ta O Ta O Ta O", "tags": "01010001011101111101010101100000111011110001101110110101101000011001101012222211222222211221121212121111111222211221222111212212121221111122111111111111111111", "positions_angstrom": [[0.085, 1.847, 6.221], [1.123, 8.225, 9.306], [5.733, 1.923, 8.883], [1.439, 2.793, 11.257], [9.48, 2.924, 5.59], [9.494, 8.159, 6.161], [8.336, 3.964, 6.216], [3.525, 8.865, 10.991], [6.788, 7.422, 5.931], [2.96, 3.386, 11.216], [6.905, 1.925, 10.036], [3.849, 0.945, 12.81], [6.843, 3.628, 5.642], [3.98, 7.772, 12.14], [5.524, 7.298, 12.344], [2.863, 4.966, 11.672], [5.877, 5.942, 11.515], [8.329, 0.292, 14.525], [8.656, 5.58, 6.112], [5.803, 6.92, 13.922], [0.212, 9.227, 6.512], [10.494, 3.539, 11.349], [4.4, 2.756, 8.488], [9.435, 2.766, 12.324], [8.275, 7.118, 6.593], [8.698, 7.308, 9.702], [1.928, 8.9, 10.578], [4.267, 8.167, 5.149], [3.259, 9.254, 5.9], [3.869, 7.798, 8.268], [1.657, 8.867, 5.788], [5.261, 3.991, 5.903], [8.848, 9.787, 12.275], [8.185, 5.962, 10.466], [1.541, 6.866, 13.354], [4.216, 2.88, 5.278], [3.844, 10.338, 11.596], [7.512, 9.621, 11.355], [7.198, 4.983, 11.33], [3.591, 3.358, 9.73], [1.594, 2.156, 5.672], [10.28, 0.24, 6.025], [2.362, 7.375, 8.696], [4.456, 8.337, 9.714], [2.693, 9.265, 15.37], [8.092, 7.309, 8.213], [8.346, 1.632, 9.348], [3.894, 2.432, 12.138], [6.82, 0.577, 11.004], [3.715, 9.208, 7.47], [8.416, 3.345, 13.495], [8.481, 8.166, 14.336], [5.203, 6.975, 5.828], [7.83, 4.72, 12.812], [8.313, 3.641, 7.797], [7.09, 2.476, 13.935], [9.142, 9.581, 13.846], [0.012, 2.103, 7.822], [10.334, 7.359, 9.794], [4.516, 6.73, 7.268], [3.172, 1.799, 5.949], [5.078, 5.465, 5.203], [3.427, 1.845, 7.56], [0.228, 5.09, 11.801], [9.923, 3.65, 9.853], [3.462, 0.288, 5.392], [4.916, 3.97, 7.515], [5.436, 7.486, 16.716], [8.074, 8.736, 10.144], [9.313, 2.744, 8.69], [1.591, 5.45, 12.6], [0.502, 9.185, 8.13], [8.151, 2.343, 19.1], [4.286, 4.158, 20.89], [1.81, 2.402, 22.648], [4.619, 5.907, 22.702], [9.869, 2.4, 22.702], [1.81, 5.905, 22.648], [7.753, 1.483, 16.669], [9.5, 5.862, 17.373], [3.176, 9.404, 21.175], [7.059, 9.406, 22.646], [5.764, 7.653, 22.276], [0.512, 4.15, 22.277], [4.286, 0.655, 20.891], [1.758, 7.655, 20.689], [0.511, 7.651, 22.276], [2.985, 9.51, 18.952], [7.964, 7.176, 16.786], [0.515, 0.65, 22.277], [8.427, 9.403, 21.174], [1.024, 2.263, 15.397], [5.716, 5.986, 18.818], [9.539, 0.652, 20.89], [4.209, 2.432, 17.42], [7.009, 7.651, 20.689], [0.213, 9.698, 14.273], [1.81, 9.402, 22.648], [0.455, 9.301, 18.756], [7.06, 5.906, 22.649], [9.236, 3.463, 14.854], [5.652, 9.441, 18.418], [6.889, 4.064, 18.582], [2.862, 2.327, 19.044], [5.673, 2.294, 18.802], [1.472, 7.658, 18.619], [1.43, 4.096, 18.687], [3.175, 5.907, 21.175], [5.761, 0.653, 22.277], [4.618, 9.403, 22.701], [7.056, 2.402, 22.646], [4.056, 9.462, 17.222], [1.91, 7.4, 15.25], [9.869, 5.901, 22.699], [1.759, 4.154, 20.692], [3.004, 5.758, 15.517], [8.426, 2.4, 21.176], [8.426, 5.902, 21.174], [4.616, 2.407, 22.703], [8.057, 9.42, 19.012], [2.982, 7.658, 17.211], [0.453, 7.207, 16.577], [9.536, 4.149, 20.891], [8.441, 4.148, 17.261], [3.176, 2.406, 21.174], [7.008, 0.653, 20.69], [0.324, 2.419, 18.421], [5.761, 4.155, 22.278], [9.665, 2.499, 16.584], [7.006, 4.155, 20.692], [8.239, 6.008, 19.03], [1.759, 0.656, 20.69], [9.537, 7.652, 20.887], [6.875, 7.717, 18.573], [5.411, 4.147, 17.122], [2.929, 5.909, 19.062], [7.002, 0.702, 18.52], [2.912, 4.114, 17.356], [4.287, 7.655, 20.888], [9.869, 9.401, 22.701], [1.325, 0.568, 18.562], [0.352, 5.898, 18.872], [4.226, 5.858, 17.466], [6.337, 9.476, 15.34], [6.612, 0.975, 15.021], [0.124, 0.487, 16.703], [3.657, 2.838, 15.382], [1.612, 4.298, 13.744], [2.715, 0.668, 16.97], [6.432, 8.634, 12.087], [6.894, 3.47, 10.696], [0.478, 4.386, 16.721], [2.156, 3.877, 15.455], [5.136, 0.72, 13.778], [1.475, 0.333, 15.242], [2.478, 0.827, 13.686], [6.842, 7.752, 15.263], [5.307, 0.835, 16.631]]}, "run_times": ["melt and quench of 2 cells with the learned potential PET-MAD, 64 runs (158 atoms): 1,997 to 5,531 s each on 4 vCPUs (AMD EPYC, Intel Xeon).", "r²SCAN relaxation, 128 runs (158 atoms): 118 to 1,079 s each on 16 vCPUs (AMD EPYC, Intel Xeon).", "HSE06 single point, 4 runs (158 atoms): 459 to 984 s each on 16 vCPUs (AMD EPYC, Intel Xeon)."]}